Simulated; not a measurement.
{"formula": "BiMnIrO6", "space_group": "P4_2nm", "property": "plasma frequency and Fermi velocity", "method": {"name": "r²SCAN+U (U = 1.7 eV on Mn)", "program": "The DFT code and BoltzTraP2 26.3.1", "known_error": "In our tests on 28 metals, its plasma frequencies missed the measured ones by 13% in the median and were mostly too high, most of all in the magnets Fe and FeSn, at 1.7 and 2.6 times the measured."}, "notes": ["BoltzTraP2 interpolated the bands from 330 irreducible k-points. The sums over the Fermi surface are at 300 K, without spin–orbit coupling. The plasma frequency is Drude's, unscreened. All electrons are taken to have one mean free path λ, which isn't calculated. Correlations that make electrons heavier are left out.", "These figures depend on the U, and this method can leave a real Mott insulator metallic.", "These are the figures of the magnetic order that is given, and can change much with that order.", "The remaining notes are on the crystal's structure and ground state.", "The magnetic orders were compared without spin–orbit coupling, which is strong on Ir, and can change which is lowest.", "r²SCAN+U can choose the wrong magnetic order, or give one to a crystal that really has none."], "caution": "Some of these results are doubtful; see the notes after them.", "values": {"plasma_frequency_eV": 0.83, "rms_fermi_velocity_1e5_m_per_s": 1.78, "resistivity_times_mean_free_path_1e-16_ohm_m2": 145, "lowest_plasma_frequency_eV": 0.77, "highest_plasma_frequency_eV": 0.95, "resistivity_times_mean_free_path_along_best_axis_1e-16_ohm_m2": 139, "resistivity_times_mean_free_path_along_worst_axis_1e-16_ohm_m2": 157}, "structure": {"cell": {"a": 4.683, "c": 9.727}, "sites": [["Bi", "2a", 0, 0, 0], ["Mn", "2a", 0, 0, 0.3312], ["Ir", "2a", 0, 0, 0.6689], ["O", "4c", 0.1789, 0.1789, 0.5032], ["O", "4c", 0.1971, 0.1971, 0.822], ["O", "4c", 0.2092, 0.2092, 0.1742]], "relaxed_in": "r²SCAN+U (U = 1.7 eV on Mn)", "starting_structure": "a calculated one from the Alexandria database"}, "ground_state": {"method": "r²SCAN+U", "program": "dft", "energy_above_hull_meV_per_atom": 97, "magnetic_order": "antiferromagnetic", "kind_of_order_is_decided_in_this_method": false}, "notes_on_the_results": {"notes": ["The plasma frequency is 0.77 eV in the ab plane and 0.95 along c, with a root mean square of 0.83. On their own k-mesh, these sums have 0.10 states per eV and atom at the Fermi level.", "The resistivity times λ is 139 × 10⁻¹⁶ Ω m² in the ab plane and 157 along c, with a harmonic mean of 145.", "In this method it has few carriers, whose number rests on a slight overlap of the bands, so these figures are only rough.", "The remaining notes are on the crystal's structure and ground state.", "The magnetic order is undecided, since the lowest states are too close to rank with confidence.", "The crystal comes out as a metal with its U, which suits insulators: a U favours moments, and an order of charges or orbitals that would open a gap can be missed."]}, "run_times": {"this_property": ["r²SCAN+U single point with band energies, 7 runs (36 atoms, 243 k-points, spin-polarised): from 66 s (bands at 27 k-points) to 10 min (bands at 320 k-points) on 16 vCPUs, summing to 35 min.", "BoltzTraP2, band interpolation and Boltzmann transport, 4 runs (36 atoms, 14 bands): from 3 s (27 irreducible k-points) to 4 s (330 irreducible k-points) on 4 vCPUs (AMD EPYC), summing to 15 s.", "Together these used 9.3 vCPU-hours."]}}